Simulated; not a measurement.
{"property": "migration barrier of a dopant or an impurity", "host": "GaAs", "host_structure": "zinc-blende", "guest": "Au", "defect": "interstitial Au", "charge": 1, "unpaired_electrons": 0, "choice_of_charge": "A rough first look in r²SCAN tried the charges +1, 0 and −1. This one was taken as the lowest of those over part of the gap. It needn't be the stable one at a given Fermi level.", "definition": "The highest point of the lowest path that was found on which the guest can travel without end in at least one direction, counted from the defect's lowest form (a form is a relaxed local minimum), at a fixed charge and spin. As for diffusion in equilibrium, the path needn't pass through that form, though a guest that starts there has to get out of it first. The guest may take a host atom's site while that atom stays beside it (within 3.3 Å for the lowest form, unless the path has a lower one, and about 4.7 Å on the way, or 0.3 Å more in the larger cell). It leaves out the energy to form the defect, and any trapping at others.", "method": "Plane-wave PAW DFT in our DFT code, on the host's r²SCAN lattice, with the supercell fixed and all atoms free. Forms were relaxed from many starts and joined by climbing-image elastic bands, in r²SCAN at 420 eV, in 64 sites with 2×2×2 k-points. The search then went on from its low forms and hops in 216 sites with one mean-value k-point. In all it took 58 relaxations and 32 bands in r²SCAN. r²SCAN's barrier is from single points on the deciding structures, at 520 eV with 2×2×2 k-points. HSE06's adds to each of those the change from r²SCAN to HSE06 in the 64-site cell, where both relaxed the forms and the bands. HSE06 had no search of its own. The barrier has no spin polarisation. Single points at 420 eV, with the searches' k-points, then tested the lowest form and the highest saddle against r²SCAN's triplet and, if that lay under 2.5 eV above, against a start with opposite spins. Warnings about magnetism can come from those. A charged cell has a uniform background, and no correction, which would nearly cancel in a barrier. There is no zero-point, thermal, spin–orbit or added dispersion term.", "known_errors": "Against measured barriers of interstitials, r²SCAN missed 13 in covalent semiconductors, mostly silicon, by 0.11 eV on average (at worst 0.75 too low); 5 of H, Li and He in TiO₂, SnO₂ and In₂O₃ by 0.42 eV on average (at worst 1.15 too low); and 10 loosely measured ones, most in nitrides, by 0.43 eV on average (at worst 1.15 too low). HSE06 did about as well. None was of a halogen or in HfO₂, ZrO₂ or Al₂O₃, and a measured barrier can include trapping or be along a harder direction. The search can miss a lower form or path. A second one, with other random starts and twice the effort, moved 3 of 97 barriers by over 0.1 eV. VASP, on the same structures, came within 0.02 eV of 18 r²SCAN barriers of closed-shell defects in hosts with a gap, on average, and 0.11 at worst.", "migration_barrier_eV": {"r2SCAN": 0.28, "HSE06": 0.21}, "r2SCAN_barrier_is_for_travel": "in all three dimensions", "directions": {"about": "These are r²SCAN's as relaxed, and those by extent count from form A. Directions and planes are in the conventional cell, and stand for their equivalents, which together may span more dimensions than one path does. All but the lowest had a lighter search, and so are upper bounds.", "r2SCAN_barriers_by_extent_of_travel_eV": {"in all three dimensions": 0.29}}, "path": {"about": "Structures and energies here are r²SCAN's as relaxed, before the final single points, and energies count from form A. A letter stands for all of a form's copies by symmetry, and a hop may be taken either way. Up to five of the lowest forms are listed, with those on the path. Other atoms than those named may lie well off their sites.", "forms": {"A": {"r2SCAN_energy_eV": 0.0, "is": "Au between the sites. Nearest to the guest are 3 Ga at 2.54 to 2.56 Å and 3 As at 2.55 Å."}, "B": {"r2SCAN_energy_eV": 0.02, "is": "Au between the sites. Nearest to the guest are 1 Ga at 2.43 Å, 3 As at 2.44 to 2.73 Å and 2 Ga at 2.71 to 2.72 Å."}, "C": {"r2SCAN_energy_eV": 0.29, "is": "Au between the sites. Nearest to the guest are 4 Ga at 2.59 to 2.63 Å and 6 As at 2.87 to 2.94 Å."}}, "hops": [{"hop": 1, "between": ["A", "A"], "largest_moves": "Au by 2.0 Å", "r2SCAN_energies_along_it_eV": [0.04, 0.07, 0.09, 0.16, 0.08, 0.04, 0.0]}, {"hop": 2, "between": ["A", "B"], "largest_moves": "Ga by 0.4 Å, As by 0.3 Å and Au by 0.3 Å", "r2SCAN_energies_along_it_eV": [0.0, 0.01, 0.03, 0.03, 0.02]}, {"hop": 3, "between": ["B", "B"], "largest_moves": "Au by 2.0 Å", "r2SCAN_energies_along_it_eV": [0.02, 0.01, 0.13, 0.23, 0.29, 0.22, 0.05, 0.0, 0.02], "is_the_highest": true}], "a_sequence_of_hops_that_repeats": [1, 2, 3, 2], "at_the_highest_saddle": "Nearest to the guest are 4 Ga at 2.58 to 2.61 Å and 6 As at 2.86 to 2.94 Å."}, "r2SCAN_as_relaxed_by_sites_in_the_supercell_eV": {"64": 0.28, "216": 0.29, "64, for the larger cell's form and saddle": 0.28}, "structures": {"about": "The cells are the host's r²SCAN ones. The atoms are those within 4.5 Å of the guest, in Å from it, as r²SCAN relaxed them. The saddle needn't lie beside the lowest form.", "space_group": "F-43m (216)", "conventional_cell_ang": [[5.667, 0.0, 0.0], [0.0, 5.667, 0.0], [0.0, 0.0, 5.667]], "supercell_ang": [[0.0, 0.0, 17.001], [17.001, 0.0, 0.0], [0.0, 17.001, 0.0]], "lowest_form": ["Au 0.00 0.00 0.00", "Ga 0.78 -2.29 0.77", "Ga -2.29 0.78 0.77", "As -0.76 -0.76 2.31", "As 2.31 -0.75 -0.78", "As -0.75 2.31 -0.78", "Ga 0.79 0.79 -2.30", "Ga -2.09 -2.09 -2.10", "As 2.11 2.11 2.10", "As -0.70 -3.57 -0.70", "As -3.57 -0.70 -0.70", "As -0.69 -0.69 -3.58", "Ga 0.72 0.72 3.59", "Ga 3.59 0.72 0.71", "Ga 0.72 3.60 0.71"], "highest_saddle": ["Au 0.00 0.00 0.00", "Ga 1.47 1.50 -1.50", "Ga 1.46 -1.52 1.52", "Ga -1.54 -1.51 -1.47", "Ga -1.54 1.47 1.51", "As 2.86 -0.01 0.01", "As -0.04 -0.01 -2.89", "As -0.04 2.89 0.01", "As -0.04 -2.92 0.02", "As -0.04 -0.02 2.92", "As -2.94 -0.02 0.02"]}, "warnings_in_any_run_including_those_set_aside": {"cutoff_below_recommended": "The cutoff of 420 eV is below the recommended 500 eV.", "lost_moment": "An atom or the cell lost its initial magnetic moment.", "barrier_in_doubt": "Irregular forces or failed SCFs left it unclear whether the highest-energy image is a first-order saddle point.", "neb_end_point": "The last end point is at least 0.011 eV higher than another geometry on the same side of the energy maximum, so the barrier from this end point is underestimated."}, "run_times": ["a first look at one charge, with several r²SCAN relaxations side by side, in our DFT code (65 atoms): 1,057 s on 16 vCPUs (AMD EPYC).", "a stretch of the search, which is many r²SCAN relaxations and elastic bands, in our DFT code, 2 runs (65 atoms): 5,762 to 6,598 s each on 16 vCPUs (AMD EPYC).", "r²SCAN single point, in our DFT code, 2 runs (65 atoms): 79 to 84 s each on 16 vCPUs (AMD EPYC).", "a stretch of the search, which is many r²SCAN relaxations and elastic bands, in our DFT code, 2 runs (217 atoms): 4,611 to 6,397 s each on 32 vCPUs (AMD EPYC).", "r²SCAN single point, at the higher cutoff and on the finer mesh, in our DFT code, 4 runs (217 atoms): 575 to 637 s each on 16 vCPUs (AMD EPYC).", "relaxations in r²SCAN and then in HSE06, in our DFT code, 2 runs (65 atoms): 356 to 444 s each on 16 vCPUs (AMD EPYC).", "elastic bands in r²SCAN and then in HSE06, with their ends' relaxations, in our DFT code, 2 runs (65 atoms): 1,793 to 1,860 s each on 16 vCPUs (AMD EPYC).", "HSE06 single point, in our DFT code (65 atoms): 255 s on 16 vCPUs (AMD EPYC).", "r²SCAN single points that test a closed shell against spin-polarised states, in our DFT code (217 atoms): 824 s on 32 vCPUs (AMD EPYC).", "r²SCAN and HSE06 single points that test a closed shell against spin-polarised states, in our DFT code, 2 runs (65 atoms): 1,691 to 2,027 s each on 16 vCPUs (AMD EPYC)."]}